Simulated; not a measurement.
{"formula": "La12In3Bi", "space_group": "P4/mmm", "property": "magnetic ground state among collinear orders", "method": {"name": "r²SCAN", "program": "dft", "known_error": "On metals with no moment on V to Ni or in an f shell in our tests, it told rightly whether a magnet has a net moment or is an antiferromagnet in 4 of 7, gave moments to 7 of 18 that have no magnetic order, and made weak magnets' moments several times too large. Its competing phases and elements may have used any of our builds. Put on one zero, their energies agreed within 0.13 meV per atom in nine of ten, but about one magnetic run in fifty ended in another state."}, "notes": ["The moments are spins alone, and a site's is that within a sphere whose radius is about 0.4 of its atom's shortest bond.", "A label such as La1 counts that element's sites, in the structure's order.", "The values with spin–orbit coupling rest on a further run, with no atom moved and the spins started along c. All the others leave it out.", "The polarisation is averaged over about 0.1 eV."], "caution": "Some of these results are doubtful; see the notes after them.", "values": {"magnetic_order": "ferromagnetic", "kind_of_order_is_decided_in_this_method": false, "net_moment_μB_per_formula_unit": 3.32, "magnetisation_T": 0.074, "site_moments_μB": {"La1": 0.19, "La2": 0.03, "La3": 0.24, "La4": 0.21, "La5": 0.16}, "spin_polarisation_at_fermi_level_percent": 6, "with_spin_orbit": {"net_spin_moment_μB_per_formula_unit": 1.11}, "without_it_on_the_same_k_points": {"net_spin_moment_μB_per_formula_unit": 1.04}, "list_of_orders": [{"order": "parallel spins", "energy_meV_per_magnetic_atom": 0}, {"order": "no moments", "energy_meV_per_magnetic_atom": 5.7}]}, "structure": {"cell": {"a": 5.086, "c": 20.286}, "sites": [["La", "1a", 0, 0, 0], ["La", "1b", 0, 0, 0.5], ["La", "2g", 0, 0, 0.2503], ["La", "4i", 0, 0.5, 0.1255], ["La", "4i", 0, 0.5, 0.3749], ["In", "1c", 0.5, 0.5, 0], ["In", "2h", 0.5, 0.5, 0.2497], ["Bi", "1d", 0.5, 0.5, 0.5]], "relaxed_in": "r²SCAN", "starting_structure": "a calculated one from the Alexandria database"}, "ground_state": {"method": "r²SCAN", "program": "dft", "energy_above_hull_meV_per_atom": 26}, "notes_on_the_results": {"notes": ["By their coarse meshes of k-points, the list's energies can be several meV off.", "The magnetic order is undecided, since the lowest states are too close to rank with confidence. One of them has no moments, and the values are for another. DFT often gives a metal weak moments that the real one lacks, so this one's may not be real.", "This is the lowest state found from 12 collinear starts. The list's distances and energies, per magnetic atom, are from rougher runs with fewer k-points, on the structure relaxed from parallel spins. With the two compared states relaxed and with the full k-points, the best other state lies 2.7 meV per magnetic atom higher. The atoms that count as magnetic here are 11/12 of the La.", "Its states at the Fermi level have no value with spin–orbit coupling, since the ground state and the further runs with it and without it don't all have the same net moment, which may or may not be the coupling's doing."]}}